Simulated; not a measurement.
{"formula": "K2CoCl4", "space_group": "P2_1/m", "property": "refractive index and optical absorption", "method": {"name": "r²SCAN+U+rVV10 by independent particles, moved to HSE06's gap, without excitons, local fields, phonons or spin–orbit coupling", "program": "dft", "known_error": "We have no test on magnets, and in our tests on 54 other crystals with direct gaps over 1.2 eV, it missed the refractive index measured below the gap by 3% on average."}, "notes": ["In a magnet one shift for all transitions is crude, and those within an ion's own shell, which colour many such crystals, are missing.", "The onsets share the error of HSE06's gap. In our tests on 44 magnetic insulators of 3d metals, HSE06 missed the measured gap, mostly an edge of absorption, by 0.7 eV on average, and was usually too wide.", "The remaining notes are on the crystal's structure and ground state.", "In our tests on five chlorides and bromides, the gap in r²SCAN with a U was up to 1.5 eV too narrow.", "r²SCAN+U+rVV10 can choose the wrong magnetic order, or give one to a crystal that really has none."], "caution": "The crystal's structure or ground state is in some doubt; see the notes after the results.", "structure": {"cell": {"a": 6.869, "b": 6.901, "c": 8.62, "beta": 109.08}, "sites": [["K", "2e", 0.2091, 0.25, 0.0484], ["K", "2e", 0.281, 0.25, 0.573], ["Co", "2e", 0.778, 0.25, 0.2057], ["Cl", "2e", 0.5777, 0.25, 0.3684], ["Cl", "2e", 0.6007, 0.25, 0.9317], ["Cl", "4f", -0.0005, 0.4968, 0.7342]], "relaxed_in": "r²SCAN+U+rVV10 (U = 2.3 eV on Co)", "starting_structure": "a calculated one from the Alexandria database"}, "values": {"refractive_index_at_long_wavelengths": 1.63, "electronic_permittivity": 2.64, "refractive_index_at_589_nm": 1.65, "refractive_index_at_589_nm_by_polarisation": {"along b": 1.64, "at 53° from a": 1.65, "at 34° from c": 1.65}, "birefringence_at_long_wavelengths": 0.012, "birefringence_at_589_nm": 0.012, "abbe_number": 42, "onset_of_direct_absorption_at_1_per_μm_eV": 4.75, "onset_above_band_gap_eV": 0.04, "onset_of_direct_absorption_at_10_per_μm_eV": 4.87, "direct_absorption_at_589_nm_per_μm": 0, "efficiency_of_an_ideal_solar_cell_0.5_μm_thick_by_direct_absorption_percent": 0.0}, "ground_state": {"method": "r²SCAN+U+rVV10", "program": "dft", "energy_above_hull_meV_per_atom": 8, "magnetic_order": "antiferromagnetic"}, "notes_on_the_results": {"notes": ["Every transition is moved up by 1.04 eV, which makes the least direct gap 4.74 eV, as in HSE06. The band gap in HSE06 is 4.71 eV, and without phonons nothing is absorbed between the two.", "The transition across r²SCAN+U+rVV10's least direct gap is weak: its Kane energy 2|p|²/m is 0.02 eV, as a mean over polarisations. The first transition at that point whose mean Kane energy is 1 eV or more lies 2.87 eV higher.", "The polarisations' onsets lie close together: their spread, from where one reaches 1 per μm to where all do, is 0.05 eV.", "Up to 12 eV, the mean ε₂, smoothed by 0.1 eV, has 5 peaks, of which the lowest in energy and the most prominent are 0.54 at 4.9 eV, 1.0 at 5.9 eV, 1.0 at 7.1 eV and 1.9 at 8.1 eV.", "The remaining notes are on the crystal's structure and ground state.", "Another structure of this formula, a measured one (COD 2107305) in space group P2_1/c, lies 6 meV per atom below the crystal."]}, "run_times": {"this_property": ["HSE06 single point with band energies (28 atoms, 9 k-points, bands at 9 k-points, spin-polarised): 77 s on 32 vCPUs (Intel Xeon).", "r²SCAN+U+rVV10 single point with independent-particle optics (28 atoms, 48 k-points, 24-point k-mesh for the optics, 283 bands, k·p interpolation between the k-points, spin-polarised): 3.7 min on 16 vCPUs (Intel Xeon).", "r²SCAN+U+rVV10 single point with independent-particle optics (28 atoms, 48 k-points, 1 k-point for the optics, 87 empty bands, spin-polarised): 82 s on 16 vCPUs (Intel Xeon).", "Together these used 2.0 vCPU-hours."]}}